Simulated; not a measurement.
{"step": "HCHO* → CH2* + O*", "covered_by": "(Cp)*, 3 in the cell, or 1.9 a nm²", "abbreviations": {"Cp": "cyclopentadienyl, C5H5"}, "face": "Ru(0001)", "about": "Part of a network of reactions for the thermal atomic layer deposition of Ru on itself. The slab was cut from the crystal at rev-vdW-DF2's lattice (a = 2.711, c = 4.276 Å), and is 6.4 Å thick, with its lowest 50% of atoms held. In rev-vdW-DF2's tests of this slab with Cl, CO and an adatom, a finer k-mesh than the energies' moved an energy of adsorption by up to 0.01 eV (0.5%), a wider cell (where the site was the same) by 0.01 eV (0.6%), and more held layers by 0.07 eV (3.3%), where the percentages are of those energies' mean size.", "method": "Plane-wave PAW DFT in our DFT code. rev-vdW-DF2 made the structures and vibrations, from starts that learned potentials proposed, and r²SCAN+rVV10, optB88-vdW and RPBE are single points on those structures. optB88-vdW is close kin to rev-vdW-DF2, so their agreement shows little. RPBE has no dispersion, so it binds large fragments too weakly, to the slab and to each other. A star marks what is adsorbed. Energies are electronic, with no zero-point energy unless they say so. PET-MAD ran with D3 dispersion. The slab is Ru100, with its lowest 50 atoms held, in a cell of 1.59 nm² by 22.5 Å, with a dipole correction. Its k-mesh is 2×2 shifted for structures and 3×3 shifted for energies, which are extrapolated from a Gaussian smearing of 0.2 eV. Each energy had a search for lower electronic states. rev-vdW-DF2's also tested for a magnet, and the other methods have spin only where it found one. In a bond or a structure the slab's atoms are marked (s) and the layer's (l), and z is from the slab's highest atom under the layer alone. Atoms count as bonded within 1.22 times the sum of their covalent radii plus 0.1 Å, and hollows of different stacking aren't told apart. Wavenumbers are with the slab held still, so by the reduced mass the stretch of a bond to one of its atoms is too low, by up to about half where that atom is much the lighter. The layer is held still too, so the stretch of a heavy atom's bond to one of its light atoms can be several times too low. The layer's copies are spectators, and whatever the equation names is added to them. Every structure has that same count, which stay whole on the slab but are arranged anew, and its energy is taken against the layer alone, as its own search arranged it, which needn't be the lowest way. What is added can squeeze the spectators into the rest of a small cell, which can cost more than on a wide face at this coverage. Only a metal atom that is added, bare or in a complex, may bond to spectators, and not if one of its ligands is their like. Any other bond to one counts as another species, and so as another step. Whether such a layer would form, or last at a process's temperature, isn't tested here. Each reactant and product is at its lowest found, in a cell of its own with the whole layer.", "the_layer_alone_in_rev-vdW-DF2": {"copies_by_their_bonds": {"C to 1 Ru (×5)": 3}}, "search": "The learned potential PET-MAD began 18 scans and 40 guesses with the bonds half made, tried tops in 112 further arrangements of the spectators, and refined the lowest. DFT tried 3 of its lowest paths, and a lower one may exist. Moves between sites, of the spectators too, are taken to be faster than the step.", "known_errors": ["Against 15 barriers of small molecules on Ru, Rh, Ir and NiAl, derived from measurements (three are those of functionals that match molecular beams, one of them RPBE), the mean absolute error was 0.41 eV (46% of the mean size) in rev-vdW-DF2, 0.50 (55%) in r²SCAN+rVV10, 0.35 (39%) in optB88-vdW and 0.16 (18%) in RPBE. On average rev-vdW-DF2 put the 7 from the gas 0.56 eV (77%) too low, the 5 splittings on the surface 0.29 eV (31%) too low and the 3 recombinations 0.28 eV (22%) too high. In rev-vdW-DF2, 29 differences between them of over 0.2 eV (0.87 on average) were 58% off, and 86% had the right sign. So rev-vdW-DF2 missed our pass mark (0.2 eV and 25%, with differences under 50% off and 85% right in sign). RPBE met it. Trends between faces are barely tested. No measured case had a halogen, a precursor or a large ligand, or was on Mo or a silicide.", "That check is of clean faces. Among spectators only two values were checked, water's binding among O on Ru and CO's barrier to burning among O on Rh (with 0.44 of a layer, against the measured 0.5), and the mean absolute error was 0.18 eV (20% of the mean size) in rev-vdW-DF2, 0.33 (37%) in r²SCAN+rVV10, 0.18 (21%) in optB88-vdW and 0.27 (30%) in RPBE. These are too few for a pass.", "A lower arrangement may exist. A fragment that is no step's reactant has seldom had such a start.", "Of 161 random states and tops on covered faces, a search twice as long from another seed found one lower by over 0.1 eV for 29 (18%), by 1.12 eV at most, and only a higher one for 25. It found one for 1 of the 2 that had none.", "In 14 random cases with no spin in the narrower cells, VASP's r²SCAN+rVV10 gave the saddles' heights over their two ends within 0.008 eV of this program's on average (1.0% of their mean size), and 0.04 eV at worst."], "outcome": "The top is a saddle that was converged on DFT's forces, with a negative curvature along its mode. DFT relaxations from its two sides gave the structures before and after it. Those could stop at 0.05 eV/Å, so either may be a shelf and no true minimum.", "top_above_the_reactants_eV": {"covered": {"rev-vdW-DF2": 0.92, "r²SCAN+rVV10": 1.08, "optB88-vdW": 0.81, "RPBE": 0.85, "range": "0.27 eV, 30% of their mean size (0.27 eV without RPBE)"}, "clean": {"rev-vdW-DF2": 0.83, "r²SCAN+rVV10": 0.89, "optB88-vdW": 0.82, "RPBE": 0.85}}, "top_above_the_free_molecule_eV": {"covered": {"rev-vdW-DF2": -0.5, "r²SCAN+rVV10": -0.64, "optB88-vdW": -0.5, "RPBE": 0.4, "range": "1.04 eV, 204% of their mean size (0.14 eV without RPBE)", "signs": "differ, but only by RPBE's"}, "clean": {"rev-vdW-DF2": -0.56, "r²SCAN+rVV10": -0.72, "optB88-vdW": -0.54, "RPBE": 0.26}}, "top_above_the_products_eV": {"covered": {"rev-vdW-DF2": 1.91, "r²SCAN+rVV10": 2.13, "optB88-vdW": 1.8, "RPBE": 1.72, "range": "0.41 eV, 22% of their mean size (0.33 eV without RPBE)"}, "clean": {"rev-vdW-DF2": 2.01, "r²SCAN+rVV10": 2.24, "optB88-vdW": 1.9, "RPBE": 1.87}}, "reaction_energy_eV": {"covered": {"rev-vdW-DF2": -0.98, "r²SCAN+rVV10": -1.06, "optB88-vdW": -0.99, "RPBE": -0.87, "range": "0.19 eV, 19% of their mean size (0.08 eV without RPBE)", "signs": "agree"}, "clean": {"rev-vdW-DF2": -1.17, "r²SCAN+rVV10": -1.35, "optB88-vdW": -1.08, "RPBE": -1.02}}, "rise_of_the_top_from_the_clean_face_eV": {"rev-vdW-DF2": 0.06, "r²SCAN+rVV10": 0.08, "optB88-vdW": 0.04, "RPBE": 0.14, "range": "0.10 eV, of values near zero (0.04 eV without RPBE)", "signs": "agree"}, "rates": {"about": "By transition-state theory, at kT/h over the highest in free energy of the top and the two sides, with no tunnelling, diffusion or count of equivalent paths. Where two fragments meet, a constant is per site, and is to be multiplied by both coverages. The adsorbate's atoms vibrate harmonically on a rigid slab, with imaginary modes and those under 50 cm⁻¹ raised to that, which understates the entropy of what is loosely bound. They leave out the layer's own vibrations and the entropy of its arrangements.", "°C": [200, 300, 400], "forward": {"rev-vdW-DF2_zero_point_change_to_the_top_eV": -0.01, "rev-vdW-DF2_prefactor_over_the_top_at_300_°C_per_s": "8.4e+12", "log10_rate_constant_per_s": {"rev-vdW-DF2": [3.1, 4.9, 6.1], "r²SCAN+rVV10": [1.5, 3.5, 5.0], "optB88-vdW": [4.3, 5.9, 7.0], "RPBE": [3.9, 5.5, 6.7], "range": [2.8, 2.4, 2.0], "range_without_RPBE": [2.8, 2.4, 2.0]}}, "backward": {"rev-vdW-DF2_zero_point_change_to_the_top_eV": 0.03, "rev-vdW-DF2_prefactor_over_the_top_at_300_°C_per_s": "2.3e+13", "log10_rate_constant_per_s": {"rev-vdW-DF2": [-7.4, -3.7, -1.1], "r²SCAN+rVV10": [-9.8, -5.7, -2.8], "optB88-vdW": [-6.2, -2.7, -0.3], "RPBE": [-5.4, -2.0, 0.3], "range": [4.4, 3.7, 3.1], "range_without_RPBE": [3.6, 3.0, 2.5]}}, "from_the_gas": {"about": "Of an ideal gas that is trapped at every collision, and then either leaves or takes this step, on 15 sites a nm². It assumes a free way to where the path begins, which may be a ready hole in the layer, so the real chance may be orders of magnitude lower.", "collisions_per_site_and_s_at_10_Pa": [15000.0, 13000.0, 12000.0], "log10_chance_per_collision_if_the_way_in_is_free": {"rev-vdW-DF2": [0.0, -0.1, -0.3], "r²SCAN+rVV10": [0.0, 0.0, 0.0], "optB88-vdW": [0.0, -0.1, -0.3], "RPBE": [-8.2, -7.4, -6.8], "range": [8.2, 7.4, 6.8], "range_without_RPBE": [0.0, 0.1, 0.3]}}}, "in_rev-vdW-DF2": {"apart": {"HCHO*": "C to 3 Ru; O to 1 Ru", "CH2*": "C to 3 Ru; H to 1 Ru", "O*": "O to 3 Ru"}, "along_the_path": {"before": {"eV_against_the_top_on_the_structures_mesh": -0.82, "parting_C1–O4_Å": 1.42, "bonded": "C to 1 Ru; O to 2 Ru"}, "top": {"eV_against_the_top_on_the_structures_mesh": 0.0, "parting_C1–O4_Å": 2.02, "bonded": "C to 1 Ru; O to 2 Ru"}, "after": {"eV_against_the_top_on_the_structures_mesh": -1.43, "parting_C1–O4_Å": 2.84, "bonded": "C to 3 Ru; H to 1 Ru; O to 3 Ru"}}, "at_the_top": {"bonds_to_the_slab_Å": {"C1–Ru(s)": [1.98], "O4–Ru(s)": [2.03, 2.05]}, "own_bonds_Å": {"C1–H2": 1.1, "C1–H3": 1.1}, "bader_charge_e": -0.92, "bader_charges_e": {"C1": -0.15, "H2": 0.03, "H3": 0.04, "O4": -0.83}, "work_function_eV": {"the_layer_alone": 3.97, "with_it": 3.94}, "wavenumbers_cm-1": "445i 131 167 274 472 543 604 622 914 1317 2939 3017", "to_the_nearest_spectators_Å": ["H2–H(l) 2.49", "H3–H(l) 2.53", "O4–H(l) 3.02"], "structure_Å": "C1 0.00 0.00 1.85; H2 -0.58 -0.75 2.41; H3 0.43 0.76 2.52; O4 -1.62 1.15 1.46; Ru(s) 0.70 -0.23 0.02; Ru(s) -2.05 -0.14 -0.08; Ru(s) -0.69 2.12 -0.07; H(l) -2.77 -1.94 2.55; H(l) 2.76 1.71 2.29; H(l) -2.48 3.85 2.51"}}, "notes": ["Some of the clean face's values are from a cell of another width."], "doubts": ["The barrier to getting through the layer from the gas has no estimate here, and may be what limits this step."], "run_times": ["a search for a fragment's layers with the learned potential PET-MAD (180 atoms): 3,117 s on 16 vCPUs (AMD EPYC).", "anneals by molecular dynamics, and relaxations with a learned potential, and not DFT (130 atoms): 112 s on one shared H100.", "relaxations with a learned potential, and not DFT (130 atoms): 1 s on one shared H100.", "rev-vdW-DF2 relaxation of a slab in our DFT code, 4 runs (130 atoms): 353 to 556 s each on 16 vCPUs (AMD EPYC).", "rev-vdW-DF2 single point on a slab in our DFT code, with a search for lower electronic states, 4 runs (130 to 134 atoms): 76 to 1,208 s each on 16 vCPUs (AMD EPYC).", "a search for a fragment's poses with the learned potential PET-MAD (104 atoms): 192 s on 16 vCPUs (AMD EPYC).", "a search for a step's saddles with the learned potential PET-MAD, 2 runs (104 to 134 atoms): 784 to 2,782 s each on 16 vCPUs (AMD EPYC, Intel Xeon).", "a search for a fragment's poses among spectators with the learned potential PET-MAD (134 atoms): 537 s on 16 vCPUs (AMD EPYC).", "rev-vdW-DF2 search for a saddle and its ends in our DFT code, with the learned potential PET-MAD choosing the steps (134 atoms): 4,033 s on 16 vCPUs (Intel Xeon).", "r²SCAN+rVV10 single point on a slab in our DFT code, with a search for lower electronic states, 2 runs (130 to 134 atoms): 433 to 512 s each on 16 vCPUs (AMD EPYC, Intel Xeon).", "optB88-vdW single point on a slab in our DFT code, with a search for lower electronic states, 2 runs (130 to 134 atoms): 132 to 243 s each on 16 vCPUs (AMD EPYC, Intel Xeon).", "RPBE single point on a slab in our DFT code, with a search for lower electronic states, 2 runs (130 to 134 atoms): 92 to 126 s each on 16 vCPUs (AMD EPYC).", "rev-vdW-DF2 force constants of an adsorbate by finite differences in our DFT code (134 atoms): 2,580 s on 16 vCPUs (Intel Xeon)."]}